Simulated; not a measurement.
{"formula": "BaCo2GeAs", "space_group": "I4mm", "property": "electric field gradients and quadrupole couplings", "method": {"name": "r²SCAN", "program": "dft", "known_error": "In our tests on 74 crystals, none a known magnet or with a U, 83 quadrupole couplings lay typically 10% from the measured ones, but small ones can be far off, and in four salts with nearly degenerate d orbitals Fe's Mössbauer splittings were mostly 1.6 to 3 times too large."}, "notes": ["The gradients are for atoms at rest. Vzz is the tensor's principal value of largest size. A coupling is the size of eQVzz/h, for the isotope's tabulated quadrupole moment Q (Stone, IAEA, INDC(NDS)-0833, 2021).", "The gradients are those of the magnetic state, whose order, uneven filling of the orbitals or slight distortion can give a site a gradient or an asymmetry that the structure's symmetry forbids. Where it makes a site's atoms differ, the largest is given. An NQR line leaves out the hyperfine field of that order, which would split it.", "The remaining notes are on the crystal's structure and ground state.", "r²SCAN puts the magnetic metals Cr, Fe and Co too low in energy beside many of their compounds, so one that has been made can seem unstable, most of all where that element is among its competing phases.", "r²SCAN can give a metal moments that are too large, or that the real one lacks, and can choose the wrong order."], "caution": "Some of these results are doubtful; see the notes after them.", "values": {"sites": {"Ba": {"Vzz_1e21_V_per_m2": -9.73, "asymmetry": 0.13, "isotope": "137Ba", "quadrupole_coupling_size_MHz": 55.5, "highest_NQR_line_MHz": 27.8}, "Co": {"Vzz_1e21_V_per_m2": -1.66, "asymmetry": 0.64, "isotope": "59Co", "quadrupole_coupling_size_MHz": 16.9, "highest_NQR_line_MHz": 3.46}, "Ge": {"Vzz_1e21_V_per_m2": 3.92, "asymmetry": 0.18, "isotope": "73Ge", "quadrupole_coupling_size_MHz": 18.6, "highest_NQR_line_MHz": 3.09}, "As": {"Vzz_1e21_V_per_m2": 2.36, "asymmetry": 0.34, "Vzz_axis": "along c", "isotope": "75As", "quadrupole_coupling_size_MHz": 17.8, "highest_NQR_line_MHz": 9.05}}}, "structure": {"cell": {"a": 3.997, "c": 12.477}, "sites": [["Ba", "2a", 0, 0, 0], ["Co", "4b", 0, 0.5, 0.2457], ["Ge", "2a", 0, 0, 0.3412], ["As", "2a", 0, 0, 0.6529]], "relaxed_in": "r²SCAN", "starting_structure": "a calculated one from the Open Quantum Materials Database"}, "ground_state": {"method": "r²SCAN", "program": "dft", "energy_above_hull_meV_per_atom": 90, "magnetic_order": "antiferromagnetic"}, "notes_on_the_results": {"notes": ["By Löwdin's projections, As's p orbital along the axis of Vzz holds 1.26 electrons, and the two across it 1.28 each on average. These counts move charge from anions to cations, so they compare only between sites with like neighbours, and to about 0.03 electron. In our tests an imbalance of under 0.2 electron followed the gradient poorly.", "At Ba, Co and Ge, a coarser mesh of k-points may change the gradient by up to a quarter, or by 0.04 × 10²¹ V/m² where it is small.", "The remaining notes are on the crystal's structure and ground state.", "In its magnetic order, a distortion strains the crystal by up to 0.9%, which is averaged out in the structure that is given."]}, "run_times": {"this_property": ["r²SCAN single point with electric field gradients, 2 runs (10 atoms, spin-polarised): 1.9 min (900 k-points) and 3.5 min (2,048 k-points) on 16 vCPUs (AMD EPYC).", "r²SCAN single point (10 atoms, 504 k-points, spin-polarised): 95 s on 16 vCPUs (AMD EPYC).", "Together these used 1.9 vCPU-hours."]}}